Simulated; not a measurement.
{"formula": "SrAu2O4", "space_group": "I4_1/a", "property": "point defect", "of": {"defect": "Li on Sr's site"}, "method": {"name": "r²SCAN supercell at one k-point, searched from several starting structures in PBEsol, corrected for its size, and set against HSE06's band edges", "program": "VASP 6.6.1, with our DFT code for the band edges and the permittivity, and pydefect 0.10.1 for the correction", "known_error": "Twenty-four acceptors' levels were 0.26 eV from measured ones on average, and mostly too deep, and localised holes were up to 0.8 eV too deep; formation energies were 0.5 eV off for Schottky and Frenkel pairs, nearly all in halides, and a like calculation of neutral oxygen vacancies was 0.8 eV off."}, "notes": ["Charges from +1 to −1 were calculated, in a supercell of 70 atoms whose images lie 10.2 Å apart. There, at one mean-value k-point, away from Γ, VASP relaxed ten defect structures with PBEsol, and then, with r²SCAN, the best at each charge that the defect held. A relaxation stops, often at its first step in the second functional, once it is predicted to gain under 4 meV more in the first or 8 meV in the second, and that gain is counted. One that runs out of steps may have up to 50 meV left. The size correction (after Kumagai and Oba) uses a static permittivity of 8.9 to 10.8 by axis.", "The remaining notes are on the crystal's structure and ground state.", "In our tests on compounds of Rh, Ir, Pd, Pt or Au with oxygen or a halogen, the gap in r²SCAN was typically 30 to 50% narrower than HSE06's, which may itself be too wide.", "With spin–orbit coupling a gap in r²SCAN is usually too narrow, so it needn't be nearer the real one than the gap without."], "caution": "Some of these results are doubtful; see the notes after them.", "structure": {"origin_choice": 2, "cell": {"a": 6.213, "c": 10.188}, "sites": [["Sr", "4a", 0, 0.25, 0.125], ["Au", "8d", 0, 0, 0.5], ["O", "16f", 0.151, 0.4692, 0.3268]], "relaxed_in": "r²SCAN", "starting_structure": "a measured one from the Crystallography Open Database"}, "values": {"host_band_gap_eV": 3.25, "stable_charges": [0, -1], "further_charges_may_be_stable": true, "transition_levels": [{"charges": "0/-1", "above_valence_band_eV": 0.63, "below_conduction_band_eV": 2.62, "kind": "hole localised at the defect"}], "formation_energy_with_fermi_level_at_valence_band_top_eV": {"0": 3.39, "-1": 4.03}, "formation_energy_with_fermi_level_in_mid_gap_eV": 2.4, "growth_for_these_energies": {"chemical_potentials_from_elements_at_0_K_eV": {"Li": -2.62, "Sr": -5.19}, "in_equilibrium_with": ["elemental Au", "solid Sr₅Au₂O₈ from the Materials Project", "solid Li₃AuO₃ from the Materials Project"]}, "unpaired_electrons": {"0": 1, "-1": 0}}, "ground_state": {"method": "r²SCAN", "program": "our DFT code", "energy_above_hull_meV_per_atom": 0, "magnetic_order": "none"}, "notes_on_the_results": {"notes": ["Aligned by the mean electrostatic potential, HSE06's valence-band top lies 0.92 eV below r²SCAN's, and its conduction-band bottom 0.43 eV above r²SCAN's, whose gap is 1.90 eV with the supercell's settings. These values leave out spin–orbit coupling, which narrows the ground state's gap by 0.11 eV. Unless it is said below, a deep level stays put while those edges move, so its depth changes by that edge's shift.", "At the level (0/−1) the hole is localised on and around one O (one with 2 Au and 1 Sr neighbours). Its energy is taken from the orbital that it empties, in the distorted cell with that orbital filled, since r²SCAN would spread it out, and moves with the valence-band top from r²SCAN to HSE06. In our tests holes that spread this far over their neighbours came out 0.2 to 0.3 eV too deep in a cell of the usual size. It isn't known whether the defect can turn positive, since no starting structure put a second hole into the first one's distortion.", "At a charge of −1, it has 4 O at 2.13 to 2.64 Å, where Sr had 8 O at 2.61 to 2.64 Å (of which 4 O are now 2.91 to 3.22 Å away), and lies 0.7 Å off the site. At a charge of 0 the defect has the localised hole. 34% of its orbital is on one O, with 31% in all on two Au and 17% in all on two more O nearby. The first O's 2 bonds to Au, of 2.00 Å, shorten by 0.04 Å, and its bond to Sr, of 2.57 Å, lengthens by 0.14 Å.", "By these energies the crystal can't form from O₂ at 1000 K and 1 bar (−1.10 eV for O), so the growth that needs the least of that gas is taken, whether or not it is the best.", "The following capture's numbers are only for information, and aren't settled, since the carrier is loosely trapped, and in GaN such a one's emission came out 0.8 eV too low. At a charge of 0 the defect can capture an electron from the conduction-band bottom, which frees 2.62 eV. The atoms then move, by 1.5 amu^½ Å in mass-weighted distance, and give 0.26 eV to phonons, so the emission peaks at 2.37 eV. Of that relaxation, 0.10 eV is the correction for the cell's size, mostly for the ions' polarisation beyond it. The motion and its forces are only those within the cell. By the forces that set off that motion, the phonons' mean energy is 57 meV, and so the Huang–Rhys factor is 4.5. That makes the band 0.28 eV wide at half its height in the cold, and 0.32 eV at 300 K. The two states' parabolas cross 5.5 eV up, which is the classical barrier to capture without light. Any error in HSE06's gap passes into these energies.", "Whether the perfect crystal traps a hole as deeply isn't known.", "Only the nearest neighbours are listed, so longer bonds may be left out. HSE06 often makes so wide a gap too narrow, by a few tenths of an eV or, in the widest, by over 2 eV, so levels may lie further from one edge or both than is given, and one just inside the true gap may be missed. The edges' error also passes into the formation energies of charged states, and of those with a shallow or localised carrier."]}, "run_times": {"this_property": ["Our DFT code, r²SCAN single point (14 atoms, 4×4×4 k-mesh): 8 s on 4 vCPUs (AMD EPYC).", "Our DFT code, HSE06 single point with band energies (14 atoms, 4×4×4 k-mesh, bands at 2 k-points): 44 s on 16 vCPUs (AMD EPYC).", "Our DFT code, r²SCAN single point with band energies (14 atoms, 5×5×5 k-mesh, bands at 4 k-points): 10 s on 4 vCPUs (AMD EPYC).", "Our DFT code, r²SCAN DFPT Γ-point phonons, permittivity and Born charges with their ground state (14 atoms, 75 k-points, further k-points of its own for the field's response): 20 s on 16 vCPUs (AMD EPYC).", "pydefect, finite-size charge corrections, 20 runs: 2 to 3 s each on 4 vCPUs (AMD EPYC), summing to 48 s.", "Its runs, timed or not, include those on the perfect crystal, and any on an element, but not those behind its hull of competing phases."]}}